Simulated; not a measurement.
{"formula": "Ce2NbReN6", "space_group": "P2_1/c", "property": "relaxed structure and formation energy", "method": {"name": "r²SCAN", "program": "dft", "known_error": "On compounds other than oxides and halides in our tests, it missed measured formation enthalpies by 0.06 eV per atom and volumes by 1.6% on average. Its competing phases and elements may have used any of our builds. Put on one zero, their energies agreed within 0.13 meV per atom in nine of ten, but about one magnetic run in fifty ended in another state."}, "notes": ["A learned potential took the relaxation's first steps, and DFT finished it. No distortion of lower symmetry was looked for, except any that an order of spins or orbitals brings, so the crystal may be unstable against one.", "The values with spin–orbit coupling rest on a further run, with no atom moved. All the others leave it out.", "The hull is built from a list of measured and predicted phases of these elements, in the same method. Most of those were relaxed by a learned potential and then loosely by DFT, which in a few left the potential's cell as it was.", "In our tests the cohesive energies of 22 transition metals missed by 0.4 eV per atom on average, and a compound carries its elements' errors in proportion.", "The states at the Fermi level are averaged over about 0.1 eV.", "A label such as N1 counts that element's sites, in the structure's order.", "The formation energy is relative to fcc Ce, bcc Nb, hcp Re and N₂ molecules.", "Our list of phases has no other structure of this formula, so none was compared.", "r²SCAN leaves the 4f electron of trivalent Ce at the Fermi level, which can make an insulator a metal. A partly filled 4f shell has several states in r²SCAN, and a calculation can end in one that is up to 0.1 eV per atom above the lowest."], "structure": {"cell": {"a": 5.526, "b": 5.626, "c": 9.626, "beta": 125.03}, "sites": [["Ce", "4e", 0.2455, 0.0495, 0.7498], ["Nb", "2a", 0, 0, 0], ["Re", "2d", 0.5, 0, 0.5], ["N", "4e", 0.1609, 0.1935, 0.4582], ["N", "4e", 0.2649, 0.704, 0.457], ["N", "4e", 0.3359, 0.0198, 0.2544]], "relaxed_in": "r²SCAN", "before_relaxation": {"source": "a calculated one from the Alexandria database", "space_group": "P2_1/c", "cell": {"a": 5.544, "b": 5.69, "c": 9.667, "beta": 124.92}, "sites": [["Ce", "4e", 0.2439, 0.0559, 0.7491], ["Nb", "2a", 0, 0, 0], ["Re", "2d", 0.5, 0, 0.5], ["N", "4e", 0.1562, 0.1921, 0.4557], ["N", "4e", 0.2646, 0.7037, 0.4545], ["N", "4e", 0.3412, 0.0234, 0.2545]]}}, "values": {"formation_energy_eV_per_atom": -1.178, "energy_above_hull_meV_per_atom": 31, "cohesive_energy_eV_per_atom": 6.24, "band_gap_eV": 0.0, "states_at_fermi_level_per_eV_per_atom": 0.53, "unenhanced_sommerfeld_coefficient_mJ_per_K2_per_mol_of_atoms": 1.25, "density_g_per_cm3": 8.72, "volume_Å3_per_atom": 12.25, "magnetic_order": "none", "formation_energy_with_spin_orbit_eV_per_atom": -1.177, "band_gap_with_spin_orbit_eV": 0.0, "states_at_fermi_level_with_spin_orbit_per_eV_per_atom": 0.56, "dimensions_of_bonding": 3, "is_polar": false, "nearest_neighbours_Å": {"Re–N": 1.99, "Nb–N": 2.06, "Ce–N": 2.37}, "neighbours": {"Ce": "8 N at 2.37 to 2.72 Å, 4 Nb at 3.21 to 3.66 Å, 4 Re at 3.21 to 3.67 Å and 6 Ce (2 at 3.91 and 4 at 3.98 Å) [2 more N at 3.21 to 3.24 Å]", "Nb": "6 N (2 at 2.06 and 4 at 2.08 Å) and 8 Ce at 3.21 to 3.66 Å [NbN₆ octahedron]", "Re": "6 N (2 at 1.99 and 4 at 2.00 Å) and 6 Ce (2 at 3.21, 2 at 3.39 and 2 at 3.42 Å) [ReN₆ octahedron]", "N1": "1 Re at 2.00 Å, 1 Nb at 2.08 Å (Re–N–Nb 150°) and 3 Ce (1 at 2.40, 1 at 2.69 and 1 at 2.72 Å)", "N2": "1 Re at 2.00 Å, 1 Nb at 2.08 Å (Re–N–Nb 150°) and 3 Ce (1 at 2.40, 1 at 2.70 and 1 at 2.72 Å)", "N3": "1 Re at 1.99 Å, 1 Nb at 2.06 Å (Re–N–Nb 153°) and 2 Ce at 2.37 and 2.47 Å"}, "shortest_distances_of_other_pairs_Å": {"Nb–Re": 3.94}, "lowest_mixture_of_other_formulas": [{"formula": "CeNbN3", "space_group": "Pnma", "share_of_atoms": 0.5, "formation_energy_eV_per_atom": -1.474, "structure_is_from": "our own calculations"}, {"formula": "CeReN3", "space_group": "Pnma", "share_of_atoms": 0.5, "formation_energy_eV_per_atom": -0.945, "structure_is_by_analogy": true}], "energy_above_that_mixture_meV_per_atom": 31}, "notes_on_the_results": {"notes": ["Through its 8 N, Ce shares faces with 1 Nb and 1 Re, edges with 4 Ce, 2 Nb and 2 Re, and corners with 6 Ce, 1 Nb and 1 Re. Through its 6 N, Nb shares faces with 2 Ce, edges with 4 Ce, and corners with 2 Ce and 6 Re. Through its 6 N, Re shares faces with 2 Ce, edges with 4 Ce, and corners with 2 Ce and 6 Nb.", "No lower state came from starting with parallel or opposed spins."]}, "run_times": {"relaxation_and_ground_state": ["The learned potential PET-MAD, first guess at the structure, which DFT may not use (20 atoms): 14 s on 4 vCPUs (AMD EPYC).", "r²SCAN single point (20 atoms, 36 k-points, spin-polarised): 60 s on 4 vCPUs (Intel Xeon).", "r²SCAN single point, 11 runs: from 5 s (20 atoms, 160 k-points, light settings) to 33 s (40 atoms, 80 k-points, spin-polarised, light settings) on 16 vCPUs, summing to 3.3 min.", "r²SCAN relaxation (20 atoms, 150 k-points, 6 steps): 11 s on 16 vCPUs (AMD EPYC).", "r²SCAN single point with band energies (20 atoms, 200 k-points, bands at 261 k-points): 12 s on 16 vCPUs (AMD EPYC).", "r²SCAN single point with density of states (20 atoms, 72 k-points, 576-point k-mesh for the density of states): 23 s on 16 vCPUs (Intel Xeon).", "r²SCAN+SOC single point with density of states (20 atoms, 72 k-points, 576-point k-mesh for the density of states): 85 s on 16 vCPUs (Intel Xeon).", "Together these used 93 vCPU-minutes."]}}